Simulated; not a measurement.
{"formula": "Ta3S2", "space_group": "Aem2", "property": "dilute substitutional solute", "of": {"solute": "Al"}, "method": {"name": "r²SCAN supercell, relaxed in a fixed cell and corrected for its strain", "program": "dft", "known_error": "In pure non-magnetic metals, plain r²SCAN missed 22 measured heats of solution by 0.13 eV on average and up to 0.5, 32 changes of volume by 0.6 Å³ and up to 3.8, with transition metals' the worst, and 18 bindings with a vacancy by 0.07 eV and up to 0.2, and all three heats at saturation were 0.3 to 0.7 eV too high; no compound was checked."}, "notes": ["One atom of Al took the place of one of Ta or S in a supercell of 60 atoms that repeats every 9.4 Å, and the atoms were relaxed in the fixed cell. Each of six unlike sites was calculated.", "An element's sites are numbered in the order in which the structure lists them.", "The values leave out spin–orbit coupling."], "caution": "Some of these results are doubtful; see the notes after them.", "values": {"replaces": "Ta", "site": ["Ta", "4c", 0.0055, 0.25, 0], "heat_of_solution_from_its_element_eV": -0.02, "chemical_potential_of_the_replaced_atom_for_that_heat_from_its_element_eV": -0.21, "heat_of_solution_at_saturation_eV": 0.5, "change_of_volume_Å3_per_solute_atom": -4.7}, "structure": {"cell": {"a": 7.497, "b": 17.327, "c": 5.645}, "sites": [["Ta", "4c", 0.0055, 0.25, 0], ["Ta", "4c", 0.3423, 0.25, 0.2669], ["Ta", "8d", 0.1045, 0.1082, 0.2517], ["Ta", "8d", 0.2802, 0.1669, 0.7445], ["S", "8d", 0.1717, 0.0412, 0.8773], ["S", "8d", 0.4155, 0.1172, 0.3749]], "relaxed_in": "r²SCAN", "starting_structure": "a measured one from the Crystallography Open Database"}, "ground_state": {"method": "r²SCAN", "program": "dft", "energy_above_hull_meV_per_atom": 0, "magnetic_order": "none"}, "notes_on_the_results": {"notes": ["Its heat of solution on Ta1 is −0.02 eV, counted from fcc Al (space group Fm-3m). That is for the growth of the host that favours the solute most, with a chemical potential, counted from the element at 0 K, of −0.21 eV for Ta, in equilibrium with solid Ta₂S₃ (structure by analogy). The heat would be 1.38 eV on Ta2, 1.40 eV on Ta4, 1.52 eV on S1, 1.70 eV on Ta3 and 2.03 eV on S2, in the growth that favours each. So those differences needn't be site preferences. The Al prefers the site of Ta1 to that of S1 by 1.84 eV where the host is grown poorest in Ta, and the site of Ta1 to that of S1 by 1.35 eV where it is poorest in S. At saturation the heat on Ta1 is 0.50 eV, with chemical potentials, counted from the elements at 0 K, of −0.51 eV for Al and −0.20 eV for Ta, in equilibrium with solid Ta₂Al from the Materials Project and solid AlTa₃S₆ (structure by analogy). That heat depends on how stable solid AlTa₃S₆ really is, for which only a predicted structure was used. The higher the heat at saturation, the less dissolves.", "With the Al on Ta1, relaxing moves the nearest atoms: 12 Ta by 0.03 Å inwards on average. The Al ends 0.03 Å off the site, and as nearest neighbours has 12 Ta at 2.77 to 2.92 Å. By the cell's stress and the host's bulk modulus, each atom of Al would shrink the crystal by 4.7 Å³, or 26% of a mean atom's volume. This state has no moments, and no run started with one on the solute.", "On Ta2 the Al would change the volume by −1.0 Å³, and has 2 S at 2.48 Å and 2 Ta at 2.88 Å. On Ta4 it would change the volume by −0.9 Å³, and has 3 S at 2.43 to 2.66 Å and 3 Ta at 2.79 to 2.85 Å. On S1 it would change the volume by +0.5 Å³, and has 4 Ta at 2.59 to 2.83 Å and 4 S at 2.60 to 3.00 Å. On Ta3 it would change the volume by +0.5 Å³, and has 4 S at 2.37 to 3.00 Å and 4 Ta at 2.74 to 2.96 Å.", "No site between the atoms was calculated. Each cell was relaxed again after the Al had been pushed 0.3 Å off its place, so that no symmetry could hold it. That gained no more than 0.02 eV. A lower form may still have been missed. Zero-point motion and the entropy of vibrations are left out.", "Only the neutral solute was calculated. The host's bands only touch or overlap slightly, so the real crystal may have a gap, and a charged solute may then cost less.", "The remaining notes are on the crystal's structure and ground state.", "The ground state's bands, in r²SCAN, touch or overlap only slightly, and that functional can close a real gap."]}, "run_times": {"this_property": ["Choice of a supercell: 2 s on 16 vCPUs (AMD EPYC).", "r²SCAN single point, 15 runs: from 62 s (60 atoms, 18 k-points, spin-polarised) to 3.9 min (60 atoms, 144 k-points) on 16 vCPUs (AMD EPYC), summing to 33 min.", "r²SCAN relaxation in a fixed cell, 18 runs (60 atoms, 18 k-points): from 45 s (5 steps) to 2.5 min (13 steps) on 16 vCPUs (AMD EPYC), summing to 22 min.", "Together these used 15 vCPU-hours.", "Its runs, timed or not, include those on the perfect crystal, but not any shared ones behind its elements' energies and its competing phases."]}}